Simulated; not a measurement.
{"material": "amorphous Nb₅₇Ti₄₃ oxide", "nominal_atomic_percent": {"Nb": 17.35, "O": 69.56, "Ti": 13.09}, "how_its_cells_were_made": "The learned potential PET-MAD-S 1.6 cooled 6 melts of about 101 atoms (starting temperature 3100 to 3700 K) at 68 to 81 K/ps, with its pressure corrected to DFT's, to 45% of their starting temperature, and then to 300 K in a few ps. VASP, in r²SCAN+rVV10 without spin, then relaxed each glass's atoms and volume at 0 K. Springs kept the hot anions from pairing. So fast a quench leaves more disorder than a real glass has, and the composition may really crystallise or unmix.", "cells": 6, "density": {"method": "The volume that VASP's r²SCAN+rVV10 gave after the learned potential's quench.", "known_error": "It was 4% from the measured density (root mean square) in 45 oxide glasses and dense films.", "g_per_cm3": 4.17}, "thermal_conductivity": {"method": "Calculated by the harmonic theory of Allen and Feldman, in r²SCAN+rVV10 without spin, by our plane-wave PAW DFT code. That relaxed each cell's atoms again at its volume, to 0.003 eV/Å, and found its force constants by perturbation theory, at 500 eV and Γ. They were interpolated to 4×4×4 wavevectors, with the long-ranged forces of the Born charges. A mode's diffusivity sums its couplings to the others by the heat flux, and we gave that sum's delta function a Gaussian's standard deviation of 1.1 to 1.2 meV, which is four spacings of the lower half of the modes. The modes have Bose–Einstein statistics, and the structure is frozen at every temperature. Anharmonicity, the long free paths of sound waves, any electrons' heat and a film's interfaces are left out.", "known_error": "It usually reads low, and it failed its check on films. For about 55 bulk oxide glasses at room temperature, it gave a median 0.8 of the measured value, and 0.65 to 1.1 for eight in ten. About a quarter of those were measured as diffusivities, which we multiplied by our own heat capacities. For 19 oxide and nitride films the median was 0.8 too, but that range was 0.5 to 1.6, and it predicted the changes between one laboratory's films no better than assuming none. In–Zn and In–Ga–Zn oxides read 0.45 to 0.75, and no oxide of Hf or Zr could be checked. Other temperatures are nearly unchecked, and the cold values can be much lower still, as Si₃N₄'s was at 100 K.", "numerical_tests": "In tests on three to fourteen oxide cells each, other k-points, a higher cutoff or HSE06 moved the value at 300 K by under 2%. Twice the atoms moved Al₂O₃'s by 2%, and SiO₂'s by −1 ± 8%. VASP's force constants, with our own sum, agreed within 3% in two cells.", "cautions": ["Some of these results are doubtful; see the notes after them."], "at_300_k_w_per_m_k": 0.899, "its_standard_error_over_the_cells": 0.03, "by_cell_at_300_k_w_per_m_k": {"1": 0.906, "2": 0.889, "3": 0.99, "4": 0.941, "5": 0.861, "6": 0.806}, "thermal_diffusivity_at_300_k_mm2_per_s": 0.395, "by_temperature_w_per_m_k": {"100 K": 0.446, "150 K": 0.621, "200 K": 0.745, "250 K": 0.834, "300 K": 0.899, "400 K": 0.983, "500 K": 1.03, "600 K": 1.06}, "notes_on_the_results": {"cautions": ["In cells 2 and 4, some interpolated modes away from Γ are imaginary, and are left out.", "In cell 4, halving or doubling the Gaussian changes the value at 100 K by 10%."]}}, "minimum_thermal_conductivity": {"method": "Cahill and Pohl's formula, for comparison, with the speeds of sound from Voigt's averages of VASP's r²SCAN+rVV10 elastic constants. For those a learned potential proposed how the ions follow a strain.", "known_error": "For about 75 oxides and nitrides, the value at 300 K was a median 1.0 times the measured one, and 0.7 to 1.6 for eight in ten. Such cells' Young's moduli average about a fifth under the measured ones, so the speeds are probably a tenth low.", "longitudinal_and_transverse_speeds_km_per_s": [5.14, 2.77], "at_300_k_w_per_m_k": 0.94, "at_high_temperature_w_per_m_k": 1.1}, "thermodynamics": {"method": "Our harmonic sums over the same r²SCAN+rVV10 modes of our DFT code, at constant volume.", "known_error": "They weren't checked against measurements. They leave out anharmonicity, expansion, the glass transition and the configurational entropy.", "heat_capacity_j_per_g_k": {"100 K": 0.213, "150 K": 0.331, "200 K": 0.424, "250 K": 0.493, "300 K": 0.545, "400 K": 0.613, "500 K": 0.653, "600 K": 0.677}, "vibrational_entropy_at_300_k_j_per_k_and_mole_of_atoms": 18.5, "zero_point_energy_mev_per_atom": 72.9}, "vibrations": {"method": "Our sums over the same harmonic r²SCAN+rVV10 modes and Allen–Feldman diffusivities of our DFT code, with the cells pooled. A participation ratio is 1 where all atoms share a mode's energy equally.", "known_error": "They weren't checked against measurements. In four cells of various glasses, VASP's wavenumbers agreed within about 5 cm⁻¹ (root mean square). So small a cell describes the lowest band poorly, and overstates a localised mode's participation ratio.", "columns": ["per cent of the modes", "their mean diffusivity in mm²/s", "per cent of the conductivity at 300 K", "their mean participation ratio at Γ", "per cent of the infrared intensity at Γ, by the Born charges of every cell"], "by_wavenumber_per_cm": {"0 to 100": [7.3, 0.745, 18.5, 0.33, 0.8], "100 to 200": [16.7, 0.474, 26.1, 0.43, 5.3], "200 to 300": [18.1, 0.392, 21.9, 0.46, 12.9], "300 to 400": [14.8, 0.323, 13.2, 0.44, 15.4], "400 to 500": [13.0, 0.262, 8.1, 0.36, 17.0], "500 to 600": [10.2, 0.256, 5.2, 0.31, 22.6], "600 to 700": [8.6, 0.238, 3.4, 0.28, 16.3], "700 to 800": [3.6, 0.267, 1.2, 0.23, 4.4], "800 to 900": [4.8, 0.377, 1.8, 0.24, 3.5], "900 to 1000": [3.0, 0.258, 0.6, 0.13, 1.7], "1000 to 1100": [0.1, 0.001, 0.0, 0.02, 0.0]}}, "dielectric_response": {"method": "Perturbation theory in r²SCAN+rVV10 by our DFT code, on a shifted 2×2×2 mesh, with the ions' part from the harmonic modes at Γ. One soft mode can dominate that part in a cell, so these are medians over every cell.", "known_error": "These weren't themselves checked against measurements. In 356 oxide cells both constants were a median 2% above those of a method in VASP, whose static constant erred by about 25% against measured oxides. That one was 1.6 to 1.8 times too high for five of nine films with much La or Zr, and only 0.4 to 0.6 of the four highest measured constants, those of Nb₂O₅, SrTa₂O₆, LaLuO₃ and a bismuth borate.", "electronic_dielectric_constant": 4.91, "static_dielectric_constant": 26.3, "mean_born_charges_e": {"Nb": 6.35, "O": -2.59, "Ti": 5.25}}, "run_times": ["r²SCAN+rVV10 relaxation, perturbation theory with a field and Allen–Feldman sums in our DFT code, 6 runs (98 to 102 atoms): 523 to 790 s each on 16 vCPUs (AMD EPYC)."]}